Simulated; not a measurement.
{"material": "amorphous Zr₀.₇Ti₀.₃O₂ on Si", "family": "amorphous insulators on silicon, germanium and other cubic channels", "design": {"channel": "Si", "host": "Zr", "guest": "Ti", "share": 0.3, "nitrogen": 0}, "what": "one periodic stack of amorphous Zr₀.₇Ti₀.₃O₂ and Si(001), with two interfaces", "formula": "Ti11Zr26O90Si88", "method": "A stack is periodic, with two abrupt interfaces on Si(001), and has no native oxide, interlayer, hydrogen or fixed charge. The insulator has just enough extra anions to take the electrons of the faces' cut bonds. The insulator was melted and quenched between the faces by the learned potential PET-MAD, with every mass set to 25 u, under restraints that keep the channel whole, its back bonds free of anions, the anions apart and the film unpolarised. Then r²SCAN relaxed it for up to about eight steps at one k-point, with the channel's inner planes held, and lined up the two sides by the potentials at their atoms. The insulator's edges are medians over 6 cells of the glass alone, which PET-MAD quenched and r²SCAN relaxed. They are from PBE0 with 1/ε∞ of exact exchange, in one snapshot of PET-MAD's zero-point and 300 K vibrations. The channel's edges are HSE06's at r²SCAN's lattice, with the valence edge raised as spin–orbit coupling raises r²SCAN's. The code is our DFT code, but for the channel's lattice and spin–orbit shift and the glass's ε∞, which are VASP's.", "check_against_measurements": {"summary": "This method failed its check, against internal photoemission from one group on 12 channels and photoemission from seven groups on silicon. Between channels, a change in the insulator's conduction edge over the channel's valence edge was 0.68 eV off (root mean square), where 0.5 was allowed and predicting no change gives 0.70. A change of insulator was 0.69 eV off for electrons, against 0.64, and 0.87 for holes, against 0.92. Without silica, both were about twice as far off as predicting no change. Against internal photoemission, the conduction edges of insulators other than silica lay 0.5 eV too low on silicon, on average, and 0.5 eV too high on germanium. Barriers for holes were 0.7 eV too high on average, and Al₂O₃'s and HfO₂'s on silicon 0.9 to 2.3 eV too high. Nine of the alloy channels weren't compared, SiGe among them. The channel's gap, which the barrier for electrons subtracts, is unchecked, as are the density, the permittivity and the bonds.", "properties": {}}, "caveats": ["The potential feels no long-range field, and it sets where the ions near the interface end up, and so the interface's dipole. Melting eight pairs again in r²SCAN moved their mean barriers by up to 0.7 eV, and the standard errors leave that out.", "A stack has a gap if r²SCAN gives it over 0.3 eV at its one k-point. The others are averaged in, and the mean is unsound if they are the majority.", "By our own rule, a cell is partly crystallised if its cations' strongest Bragg peak is over half a perfect crystal's. Glassy ones have 0.15 to 0.4 of it, and some lie between.", "The hybrid's gaps of these glasses can miss those of real films by about 2 eV either way. Silica's is 9.9 eV against a measured 8.9 (Afanas'ev and Stesmans, 2000)."], "why_null": "On silicon, melts by this potential put the conduction edges of Al₂O₃, AlN and ZrO₂ 0.9 to 1.7 eV below those from internal photoemission, so such melts' barriers are left null where the cations are mostly Al or mostly Zr.", "against_photoemission": "This very pair wasn't compared. In the check's ZrO₂ on Si, the insulator's conduction edge over the channel's valence edge is 0.57 eV below the median of 3 series of measurements (whose values span 1.0 eV), and the barrier for holes is 0.30 eV above the median of 3 series of measurements (whose values span 0.6 eV). This design may miss by another amount.", "this_stack": {"electron_barrier_ev": null, "hole_barrier_ev": null, "r2scan_gap_at_one_k_point_ev": 0.084}, "mean_of_all_stacks": {"electron_barrier_ev": null, "hole_barrier_ev": null, "percent_with_a_gap": 70.0}, "partly_crystallised": false, "strongest_bragg_peak_of_the_cations": 0.355, "mean_atom_of_the_channel_faces": {"bonds_to_insulator_anions": 2.0, "bonds_to_insulator_cations": 0.0, "bonds_along_the_face": 0.0, "share_with_under_four_bonds": 0.0}, "largest_force_left_ev_angstrom": 0.098, "quench_ps": 14.1, "structure_from_learned_potential": {"lattice_angstrom": [[10.88, 0.0, 0.0], [0.0, 10.88, 0.0], [0.0, 0.0, 31.229]], "sites_fractional": [["Si", 0.9873, 0.9749, 0.4389], ["Si", 0.2577, 0.2733, 0.4292], ["Si", 0.9791, 0.4831, 0.4374], ["Si", 0.2724, 0.7754, 0.4384], ["Si", 0.4786, 0.9855, 0.4416], ["Si", 0.7707, 0.2745, 0.4387], ["Si", 0.4629, 0.4835, 0.4316], ["Si", 0.772, 0.7752, 0.434], ["Si", 0.117, 0.3826, 0.389], ["Si", 0.3754, 0.1238, 0.3935], ["Si", 0.1281, 0.8754, 0.3931], ["Si", 0.3692, 0.6335, 0.3904], ["Si", 0.6235, 0.3766, 0.3945], ["Si", 0.8794, 0.1272, 0.3966], ["Si", 0.622, 0.8823, 0.3946], ["Si", 0.8762, 0.6271, 0.3929], ["Si", 0.9979, 0.2475, 0.3486], ["Si", 0.2503, 0.0014, 0.349], ["Si", 0.003, 0.7497, 0.3492], ["Si", 0.2476, 0.5046, 0.3474], ["Si", 0.5017, 0.2491, 0.3497], ["Si", 0.7512, 0.0046, 0.3507], ["Si", 0.5032, 0.7537, 0.349], ["Si", 0.7483, 0.5014, 0.3497], ["Si", 0.125, 0.125, 0.3048], ["Si", 0.375, 0.375, 0.3048], ["Si", 0.125, 0.625, 0.3048], ["Si", 0.375, 0.875, 0.3048], ["Si", 0.625, 0.125, 0.3048], ["Si", 0.875, 0.375, 0.3048], ["Si", 0.625, 0.625, 0.3048], ["Si", 0.875, 0.875, 0.3048], ["Si", 0.0, 0.0, 0.2613], ["Si", 0.25, 0.25, 0.2613], ["Si", 0.0, 0.5, 0.2613], ["Si", 0.25, 0.75, 0.2613], ["Si", 0.5, 0.0, 0.2613], ["Si", 0.75, 0.25, 0.2613], ["Si", 0.5, 0.5, 0.2613], ["Si", 0.75, 0.75, 0.2613], ["Si", 0.125, 0.375, 0.2177], ["Si", 0.375, 0.125, 0.2177], ["Si", 0.125, 0.875, 0.2177], ["Si", 0.375, 0.625, 0.2177], ["Si", 0.625, 0.375, 0.2177], ["Si", 0.875, 0.125, 0.2177], ["Si", 0.625, 0.875, 0.2177], ["Si", 0.875, 0.625, 0.2177], ["Si", 0.0, 0.25, 0.1742], ["Si", 0.25, 0.0, 0.1742], ["Si", 0.0, 0.75, 0.1742], ["Si", 0.25, 0.5, 0.1742], ["Si", 0.5, 0.25, 0.1742], ["Si", 0.75, 0.0, 0.1742], ["Si", 0.5, 0.75, 0.1742], ["Si", 0.75, 0.5, 0.1742], ["Si", 0.125, 0.125, 0.1306], ["Si", 0.375, 0.375, 0.1306], ["Si", 0.125, 0.625, 0.1306], ["Si", 0.375, 0.875, 0.1306], ["Si", 0.625, 0.125, 0.1306], ["Si", 0.875, 0.375, 0.1306], ["Si", 0.625, 0.625, 0.1306], ["Si", 0.875, 0.875, 0.1306], ["Si", 0.0075, 0.9946, 0.0875], ["Si", 0.2511, 0.2505, 0.0881], ["Si", 0.0016, 0.4985, 0.0871], ["Si", 0.2545, 0.747, 0.0843], ["Si", 0.5012, 0.0012, 0.0862], ["Si", 0.7484, 0.2535, 0.0855], ["Si", 0.5008, 0.5024, 0.0845], ["Si", 0.7485, 0.752, 0.089], ["Si", 0.1215, 0.3679, 0.0442], ["Si", 0.3877, 0.1408, 0.0441], ["Si", 0.1373, 0.8775, 0.0403], ["Si", 0.3754, 0.6234, 0.0368], ["Si", 0.6351, 0.3874, 0.0389], ["Si", 0.881, 0.123, 0.0472], ["Si", 0.6237, 0.8696, 0.0438], ["Si", 0.8815, 0.6349, 0.0474], ["Si", 0.0232, 0.2158, 0.0005], ["Si", 0.2524, 0.0306, 0.0016], ["Si", 0.9798, 0.775, 0.0011], ["Si", 0.2505, 0.4752, 0.9978], ["Si", 0.4802, 0.2929, 0.9962], ["Si", 0.7739, 0.9801, 0.0067], ["Si", 0.5344, 0.7254, 0.9946], ["Si", 0.758, 0.535, 0.9979], ["Zr", 0.9337, 0.9405, 0.7962], ["O", 0.4959, 0.7887, 0.6948], ["Zr", 0.0888, 0.4512, 0.8404], ["O", 0.0115, 0.8081, 0.7507], ["O", 0.802, 0.8156, 0.5787], ["O", 0.6502, 0.125, 0.6927], ["Zr", 0.1495, 0.6037, 0.5272], ["Zr", 0.6691, 0.4821, 0.6027], ["O", 0.208, 0.5745, 0.7318], ["O", 0.7194, 0.0432, 0.9644], ["O", 0.9695, 0.2419, 0.9538], ["O", 0.3266, 0.6448, 0.6477], ["O", 0.6972, 0.719, 0.7303], ["O", 0.7143, 0.2192, 0.482], ["O", 0.8643, 0.7842, 0.822], ["Zr", 0.0342, 0.9123, 0.698], ["O", 0.7585, 0.4891, 0.8164], ["O", 0.2043, 0.8642, 0.6864], ["Zr", 0.6804, 0.7139, 0.5393], ["O", 0.2658, 0.0853, 0.7904], ["O", 0.7986, 0.1876, 0.8835], ["Zr", 0.0706, 0.8296, 0.899], ["O", 0.0185, 0.0574, 0.7449], ["O", 0.8389, 0.5136, 0.7396], ["O", 0.1258, 0.2624, 0.8528], ["O", 0.6444, 0.6264, 0.9834], ["O", 0.4923, 0.9353, 0.7557], ["Ti", 0.3361, 0.0513, 0.5944], ["O", 0.4794, 0.5488, 0.4778], ["Zr", 0.5198, 0.9854, 0.6865], ["O", 0.8002, 0.5856, 0.5701], ["Ti", 0.0488, 0.412, 0.624], ["O", 0.8758, 0.8793, 0.9912], ["O", 0.0559, 0.6252, 0.8772], ["O", 0.1836, 0.2275, 0.4712], ["Zr", 0.8389, 0.97, 0.6145], ["O", 0.4745, 0.3009, 0.5181], ["O", 0.0934, 0.8591, 0.833], ["Zr", 0.5914, 0.1728, 0.5278], ["O", 0.7007, 0.3313, 0.5656], ["O", 0.9476, 0.8136, 0.6498], ["O", 0.7869, 0.9941, 0.7622], ["Ti", 0.6608, 0.7322, 0.6683], ["Zr", 0.0539, 0.438, 0.7371], ["O", 0.2206, 0.3837, 0.637], ["O", 0.3973, 0.3937, 0.6893], ["O", 0.2492, 0.5713, 0.8235], ["O", 0.5348, 0.0291, 0.8941], ["O", 0.4722, 0.3627, 0.7692], ["O", 0.5691, 0.6617, 0.6264], ["O", 0.9883, 0.408, 0.8927], ["O", 0.1906, 0.3744, 0.7833], ["O", 0.9436, 0.262, 0.5239], ["Ti", 0.8578, 0.26, 0.5724], ["O", 0.6589, 0.4009, 0.6759], ["O", 0.8709, 0.3838, 0.4484], ["O", 0.4365, 0.6369, 0.7517], ["O", 0.8585, 0.5125, 0.9596], ["Zr", 0.5503, 0.2879, 0.7173], ["O", 0.6203, 0.7166, 0.8066], ["O", 0.0397, 0.5287, 0.4825], ["Ti", 0.0076, 0.5388, 0.9295], ["O", 0.1385, 0.1229, 0.9915], ["Zr", 0.1326, 0.714, 0.7991], ["Zr", 0.82, 0.128, 0.7219], ["O", 0.154, 0.5079, 0.9586], ["O", 0.5373, 0.8167, 0.5542], ["O", 0.0507, 0.9925, 0.486], ["Zr", 0.1291, 0.259, 0.53], ["O", 0.9999, 0.9863, 0.5854], ["O", 0.3577, 0.3792, 0.4429], ["O", 0.4936, 0.7849, 0.9494], ["O", 0.4179, 0.155, 0.7017], ["O", 0.2807, 0.8892, 0.5719], ["O", 0.3301, 0.0035, 0.9588], ["O", 0.2534, 0.1321, 0.6392], ["O", 0.0163, 0.0022, 0.9072], ["O", 0.0512, 0.7501, 0.5543], ["O", 0.9024, 0.0431, 0.6712], ["O", 0.0175, 0.5659, 0.7901], ["O", 0.0088, 0.7215, 0.9527], ["Zr", 0.7884, 0.6549, 0.7885], ["O", 0.2384, 0.8203, 0.9103], ["Zr", 0.3083, 0.7252, 0.7063], ["O", 0.4221, 0.9382, 0.6351], ["O", 0.5816, 0.5599, 0.5508], ["Ti", 0.5516, 0.7637, 0.7587], ["Ti", 0.2765, 0.2461, 0.6788], ["O", 0.3868, 0.8955, 0.8442], ["Zr", 0.3412, 0.4871, 0.7735], ["O", 0.2101, 0.1045, 0.5524], ["Ti", 0.3593, 0.4789, 0.6401], ["Zr", 0.9281, 0.6871, 0.6017], ["Zr", 0.6521, 0.1404, 0.9184], ["Ti", 0.8244, 0.445, 0.6809], ["O", 0.0345, 0.2688, 0.5955], ["O", 0.2138, 0.7246, 0.4832], ["O", 0.8947, 0.3089, 0.7136], ["O", 0.0095, 0.4931, 0.6764], ["Zr", 0.9782, 0.1795, 0.892], ["O", 0.3631, 0.3823, 0.9832], ["O", 0.4699, 0.4273, 0.6024], ["O", 0.7007, 0.261, 0.7592], ["O", 0.3233, 0.6267, 0.5598], ["O", 0.6804, 0.8957, 0.6564], ["O", 0.5464, 0.255, 0.952], ["O", 0.1497, 0.2722, 0.7146], ["Ti", 0.3523, 0.9444, 0.7936], ["Zr", 0.4098, 0.7655, 0.5931], ["O", 0.858, 0.3886, 0.6237], ["O", 0.3755, 0.8786, 0.4525], ["Zr", 0.424, 0.468, 0.532], ["O", 0.9679, 0.3376, 0.7922], ["O", 0.5297, 0.0437, 0.4858], ["Zr", 0.4064, 0.9044, 0.9123], ["O", 0.0537, 0.5397, 0.5879], ["O", 0.7207, 0.7215, 0.479], ["O", 0.4747, 0.1158, 0.578], ["O", 0.2703, 0.8085, 0.7683], ["O", 0.9831, 0.0957, 0.8263], ["Ti", 0.8075, 0.3798, 0.7781], ["O", 0.8765, 0.8759, 0.4479], ["Zr", 0.1133, 0.9331, 0.5424], ["O", 0.7857, 0.6083, 0.6537], ["O", 0.7754, 0.1108, 0.5782], ["O", 0.2267, 0.4208, 0.534], ["Zr", 0.1155, 0.1854, 0.7915]]}, "structure_after_r2scan": {"lattice_angstrom": [[10.88, 0.0, 0.0], [0.0, 10.88, 0.0], [0.0, 0.0, 31.229]], "sites_fractional": [["Si", 0.9805, 0.9714, 0.4387], ["Si", 0.2584, 0.2681, 0.428], ["Si", 0.9759, 0.475, 0.4349], ["Si", 0.2608, 0.7743, 0.4404], ["Si", 0.4755, 0.9757, 0.4396], ["Si", 0.7655, 0.2713, 0.4382], ["Si", 0.4585, 0.4805, 0.4316], ["Si", 0.7695, 0.7693, 0.4334], ["Si", 0.1161, 0.3762, 0.3883], ["Si", 0.3771, 0.1205, 0.3932], ["Si", 0.1228, 0.8744, 0.3933], ["Si", 0.3617, 0.6313, 0.3924], ["Si", 0.6197, 0.3756, 0.3946], ["Si", 0.875, 0.1247, 0.3968], ["Si", 0.6197, 0.8752, 0.394], ["Si", 0.8753, 0.6239, 0.3924], ["Si", 0.9949, 0.2435, 0.3482], ["Si", 0.2487, 0.9996, 0.3491], ["Si", 0.0012, 0.7479, 0.3487], ["Si", 0.2454, 0.5022, 0.3475], ["Si", 0.5008, 0.2478, 0.3492], ["Si", 0.7487, 0.0013, 0.3506], ["Si", 0.498, 0.7491, 0.3492], ["Si", 0.7465, 0.4993, 0.3494], ["Si", 0.125, 0.125, 0.3048], ["Si", 0.375, 0.375, 0.3048], ["Si", 0.125, 0.625, 0.3048], ["Si", 0.375, 0.875, 0.3048], ["Si", 0.625, 0.125, 0.3048], ["Si", 0.875, 0.375, 0.3048], ["Si", 0.625, 0.625, 0.3048], ["Si", 0.875, 0.875, 0.3048], ["Si", 0.0, 0.0, 0.2613], ["Si", 0.25, 0.25, 0.2613], ["Si", 0.0, 0.5, 0.2613], ["Si", 0.25, 0.75, 0.2613], ["Si", 0.5, 0.0, 0.2613], ["Si", 0.75, 0.25, 0.2613], ["Si", 0.5, 0.5, 0.2613], ["Si", 0.75, 0.75, 0.2613], ["Si", 0.125, 0.375, 0.2177], ["Si", 0.375, 0.125, 0.2177], ["Si", 0.125, 0.875, 0.2177], ["Si", 0.375, 0.625, 0.2177], ["Si", 0.625, 0.375, 0.2177], ["Si", 0.875, 0.125, 0.2177], ["Si", 0.625, 0.875, 0.2177], ["Si", 0.875, 0.625, 0.2177], ["Si", 0.0, 0.25, 0.1742], ["Si", 0.25, 0.0, 0.1742], ["Si", 0.0, 0.75, 0.1742], ["Si", 0.25, 0.5, 0.1742], ["Si", 0.5, 0.25, 0.1742], ["Si", 0.75, 0.0, 0.1742], ["Si", 0.5, 0.75, 0.1742], ["Si", 0.75, 0.5, 0.1742], ["Si", 0.125, 0.125, 0.1306], ["Si", 0.375, 0.375, 0.1306], ["Si", 0.125, 0.625, 0.1306], ["Si", 0.375, 0.875, 0.1306], ["Si", 0.625, 0.125, 0.1306], ["Si", 0.875, 0.375, 0.1306], ["Si", 0.625, 0.625, 0.1306], ["Si", 0.875, 0.875, 0.1306], ["Si", 0.0067, 0.9942, 0.0872], ["Si", 0.2511, 0.2496, 0.0881], ["Si", 0.0028, 0.4967, 0.0874], ["Si", 0.2547, 0.7464, 0.0843], ["Si", 0.5017, 1.0, 0.0862], ["Si", 0.7499, 0.2509, 0.0853], ["Si", 0.502, 0.5003, 0.0845], ["Si", 0.7485, 0.7517, 0.089], ["Si", 0.119, 0.3639, 0.0437], ["Si", 0.3863, 0.1381, 0.0442], ["Si", 0.1362, 0.8757, 0.0399], ["Si", 0.375, 0.6205, 0.0371], ["Si", 0.6347, 0.3826, 0.0387], ["Si", 0.8791, 0.1192, 0.0456], ["Si", 0.6226, 0.8676, 0.0432], ["Si", 0.8813, 0.6319, 0.048], ["Si", 0.0236, 0.2105, 0.9997], ["Si", 0.2519, 0.0285, 0.0017], ["Si", 0.9777, 0.7715, 0.002], ["Si", 0.251, 0.4705, 0.999], ["Si", 0.4779, 0.2886, 0.997], ["Si", 0.7724, 0.9748, 0.0053], ["Si", 0.5354, 0.7191, 0.9957], ["Si", 0.7582, 0.5313, 0.9994], ["Zr", 0.9256, 0.9163, 0.7974], ["O", 0.4951, 0.7506, 0.6942], ["Zr", 0.0893, 0.4205, 0.84], ["O", 0.9808, 0.7683, 0.7499], ["O", 0.795, 0.7838, 0.5772], ["O", 0.6435, 0.0876, 0.6927], ["Zr", 0.1448, 0.582, 0.5267], ["Zr", 0.6625, 0.452, 0.6012], ["O", 0.2191, 0.525, 0.7289], ["O", 0.7165, 0.0348, 0.962], ["O", 0.9657, 0.2364, 0.953], ["O", 0.3254, 0.6115, 0.6495], ["O", 0.6982, 0.6817, 0.7281], ["O", 0.707, 0.2129, 0.4811], ["O", 0.8913, 0.7443, 0.8233], ["Zr", 0.0235, 0.869, 0.699], ["O", 0.757, 0.4668, 0.8094], ["O", 0.1963, 0.8217, 0.6899], ["Zr", 0.673, 0.6824, 0.5369], ["O", 0.257, 0.0504, 0.7917], ["O", 0.788, 0.1821, 0.8824], ["Zr", 0.0662, 0.8247, 0.9007], ["O", 0.0131, 0.0178, 0.7462], ["O", 0.8506, 0.481, 0.7358], ["O", 0.1155, 0.2363, 0.8533], ["O", 0.6469, 0.6226, 0.9829], ["O", 0.4722, 0.8916, 0.7551], ["Ti", 0.3309, 0.0212, 0.5922], ["O", 0.4773, 0.5409, 0.4789], ["Zr", 0.5127, 0.9483, 0.6862], ["O", 0.7939, 0.5536, 0.568], ["Ti", 0.0462, 0.3783, 0.621], ["O", 0.8742, 0.8738, 0.9892], ["O", 0.0631, 0.6276, 0.875], ["O", 0.1832, 0.2109, 0.4682], ["Zr", 0.8429, 0.938, 0.6117], ["O", 0.4659, 0.2741, 0.5172], ["O", 0.0935, 0.8581, 0.8339], ["Zr", 0.5896, 0.1518, 0.5264], ["O", 0.6938, 0.2985, 0.5658], ["O", 0.9432, 0.7767, 0.6486], ["O", 0.7767, 0.962, 0.7634], ["Ti", 0.6557, 0.6989, 0.6671], ["Zr", 0.056, 0.4046, 0.7356], ["O", 0.2151, 0.3485, 0.6359], ["O", 0.3983, 0.3484, 0.6843], ["O", 0.2421, 0.5362, 0.8268], ["O", 0.5266, 0.0207, 0.8921], ["O", 0.467, 0.3349, 0.7667], ["O", 0.5641, 0.6257, 0.6253], ["O", 0.9871, 0.4078, 0.8918], ["O", 0.19, 0.3396, 0.784], ["O", 0.9396, 0.2391, 0.5213], ["Ti", 0.8556, 0.2323, 0.5702], ["O", 0.6564, 0.3642, 0.675], ["O", 0.8666, 0.3797, 0.4491], ["O", 0.4361, 0.6116, 0.7574], ["O", 0.861, 0.506, 0.9608], ["Zr", 0.5457, 0.2524, 0.7165], ["O", 0.6453, 0.7023, 0.8053], ["O", 0.042, 0.5212, 0.4793], ["Ti", 0.0078, 0.5347, 0.9314], ["O", 0.1401, 0.1209, 0.9882], ["Zr", 0.1106, 0.6879, 0.8116], ["Zr", 0.8132, 0.0919, 0.7212], ["O", 0.1537, 0.5026, 0.9588], ["O", 0.5313, 0.7827, 0.5554], ["O", 0.0466, 0.9885, 0.486], ["Zr", 0.126, 0.2279, 0.5268], ["O", 0.9998, 0.9486, 0.5819], ["O", 0.3529, 0.3763, 0.4458], ["O", 0.4921, 0.7761, 0.95], ["O", 0.4117, 0.1176, 0.7019], ["O", 0.2767, 0.8592, 0.5719], ["O", 0.333, 0.9966, 0.9597], ["O", 0.2488, 0.1003, 0.6379], ["O", 0.0008, 0.993, 0.9081], ["O", 0.043, 0.721, 0.5538], ["O", 0.8965, 0.004, 0.6713], ["O", 0.0156, 0.5356, 0.7899], ["O", 0.0077, 0.7133, 0.9533], ["Zr", 0.8099, 0.6287, 0.7829], ["O", 0.2335, 0.8206, 0.9115], ["Zr", 0.3071, 0.6894, 0.7099], ["O", 0.4161, 0.9065, 0.6349], ["O", 0.5784, 0.5254, 0.549], ["Ti", 0.5581, 0.7319, 0.7599], ["Ti", 0.2731, 0.2103, 0.6784], ["O", 0.3849, 0.8626, 0.8443], ["Zr", 0.3372, 0.4577, 0.7769], ["O", 0.21, 0.0726, 0.5497], ["Ti", 0.3528, 0.4452, 0.6391], ["Zr", 0.9209, 0.6546, 0.5996], ["Zr", 0.642, 0.1329, 0.9175], ["Ti", 0.8221, 0.4101, 0.6786], ["O", 0.0314, 0.2343, 0.5927], ["O", 0.1981, 0.7369, 0.4876], ["O", 0.8874, 0.2712, 0.7121], ["O", 0.0102, 0.4528, 0.6743], ["Zr", 0.9654, 0.1666, 0.8931], ["O", 0.362, 0.3785, 0.9825], ["O", 0.4596, 0.4001, 0.5996], ["O", 0.6965, 0.2281, 0.7583], ["O", 0.3175, 0.6007, 0.5586], ["O", 0.6747, 0.8611, 0.6553], ["O", 0.5405, 0.2467, 0.9521], ["O", 0.1464, 0.2363, 0.7152], ["Ti", 0.3341, 0.9023, 0.7946], ["Zr", 0.4037, 0.734, 0.5943], ["O", 0.8569, 0.3553, 0.6212], ["O", 0.3678, 0.8753, 0.4526], ["Zr", 0.4162, 0.4414, 0.5288], ["O", 0.9662, 0.3083, 0.7894], ["O", 0.5319, 0.0257, 0.4843], ["Zr", 0.4051, 0.8946, 0.9134], ["O", 0.0486, 0.5094, 0.5858], ["O", 0.7172, 0.7086, 0.4776], ["O", 0.4698, 0.0857, 0.5766], ["O", 0.2471, 0.7634, 0.7724], ["O", 0.9667, 0.0766, 0.8251], ["Ti", 0.8062, 0.3487, 0.7744], ["O", 0.8705, 0.872, 0.4491], ["Zr", 0.1162, 0.8988, 0.5368], ["O", 0.7804, 0.5717, 0.6517], ["O", 0.7787, 0.0814, 0.577], ["O", 0.218, 0.3936, 0.5329], ["Zr", 0.1091, 0.1531, 0.7917]]}, "definitions": "The barrier for holes is the channel's valence edge less the insulator's, and that for electrons is the insulator's conduction edge less the channel's. By our own rule, the glass's valence edge passes over one filled level for every 20 anions, which in oxides usually puts it 0.2 to 0.7 eV under the highest, and with nitrogen can put it further. Its conduction edge passes over up to as many empty levels that are spread over fewer than ten atoms.", "run_times": ["r²SCAN and HSE06 on the channel's crystal in our DFT code (8 atoms): 26 s on 16 vCPUs (Intel Xeon).", "melt, quench and vibrations of the glass with PET-MAD, 6 runs (99 atoms): 1,515 to 1,631 s each on 4 vCPUs (AMD EPYC).", "r²SCAN relaxation of the glass in our DFT code, 6 runs (99 atoms): 95 to 451 s each on 16 vCPUs (AMD EPYC, Intel Xeon).", "levels of the glass in our DFT code, once with HSE06 and twice with dielectric-dependent PBE0, 6 runs (99 atoms): 178 to 382 s each on 16 vCPUs (AMD EPYC, Intel Xeon).", "melt and quench of the insulator on the channel with PET-MAD, 10 runs (215 atoms): 474 to 1,211 s each on 16 vCPUs (AMD EPYC, Intel Xeon).", "r²SCAN relaxation of the stack in our DFT code, 10 runs (215 atoms): 147 to 498 s each on 16 vCPUs (AMD EPYC, Intel Xeon)."]}